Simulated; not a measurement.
{"formula": "Ag4NiF6", "space_group": "P4/mnc", "property": "orbital make-up of the electronic states", "method": {"name": "r²SCAN+U (U = 2.4 eV on Ni), with Löwdin's projections of the states", "program": "our DFT code", "known_error": "In our tests on eleven compounds of Cr to Ni, VASP's U, which acts on other orbitals than our DFT code's, gave the d states 1 to 9 points more of the valence edge, in one made the lowest empty state another band's, and moved the d states' centre up by up to 0.4 eV and the anion's p down by up to 0.6 in the five where those were compared, while another choice of orbitals often changes a share by 10 to 60% of itself."}, "notes": ["Our DFT code projects the states on free atoms' orbitals, made orthogonal by Löwdin's method, and our own script averages over energy, so counts and shares are approximate.", "A shell's centre is the mean energy of the middle 80% of its filled states, over all its element's atoms, and its marks are the means around their 10% and 90% points. Its count includes its share of the bonds, so a formally empty shell has one too.", "What a shell has below the lowest energy that is counted, as in the 2s bands of N, O and F, is left out, so its count can be short.", "Energies are from the valence-band top, and states are counted down to −12 eV. A shell may have gaps between its marks, so its centre is a mean and needn't be a level. Weight in a distant band can pull a mark far out, and the centre too.", "The U lowers the filled states of the shell that it acts on and raises the empty ones, so these figures depend on its size.", "The shares of the highest filled and the lowest empty state are means over any states that are degenerate with them. Those within 0.3 eV can differ, since a flatter band nearby can outweigh that state.", "The remaining notes are on the crystal's structure and ground state.", "In our tests on five chlorides and bromides, the gap in r²SCAN with a U was up to 1.5 eV too narrow. We have tested no fluoride, whose gap may be several eV too narrow.", "r²SCAN+U can choose the wrong magnetic order, or give one to a crystal that really has none."], "caution": "Some of these results are doubtful; see the notes after them.", "structure": {"cell": {"a": 6.529, "c": 7.132}, "sites": [["Ag", "8g", 0.1515, 0.6515, 0.25], ["Ni", "2a", 0, 0, 0], ["F", "4e", 0, 0, 0.2771], ["F", "8h", 0.1019, 0.2927, 0]], "relaxed_in": "r²SCAN+U (U = 2.4 eV on Ni)", "starting_structure": "a calculated one from the Alexandria database"}, "values": {"filled_shells": {"Ag 4d": {"electrons_per_atom": 9.9, "centre_eV": -1.01, "lower_mark_eV": -2.9, "upper_mark_eV": -0.3}, "Ni 3d": {"electrons_per_atom": 8.2, "centre_eV": -2.52, "lower_mark_eV": -5.4, "upper_mark_eV": -0.9}, "F 2p": {"electrons_per_atom": 5.7, "centre_eV": -3.59, "lower_mark_eV": -5.1, "upper_mark_eV": -0.9}}, "shares_within_0.3_eV_of_the_valence_band_top_percent": {"Ag 4d": 75, "F 2p": 24, "Ni 3d": 1}, "shares_within_0.3_eV_of_the_conduction_band_bottom_percent": {"Ag 4d": 5, "F 2p": 4, "the rest": 91}, "shares_of_the_highest_filled_state_percent": {"Ag 4d": 71, "F 2p": 29}, "shares_of_the_lowest_empty_state_percent": {"Ag 4d": 6, "F 2p": 2, "the rest": 93}, "other_spins_edge_below_the_valence_band_top_eV": 0.02, "other_spins_edge_above_the_conduction_band_bottom_eV": 0.02, "top_and_bottom_have_opposite_spins": true}, "ground_state": {"method": "r²SCAN+U", "program": "our DFT code", "energy_above_hull_meV_per_atom": 51, "magnetic_order": "ferromagnetic", "kind_of_order_is_decided_in_this_method": false}, "notes_on_the_results": {"notes": ["The rest of the states lies in shells that aren't named, such as most elements' outer s, or in no orbital, as between the atoms. At the conduction-band bottom it is so large that the named shells are a poor description. Most metals' empty p shells aren't projected on, so their neighbours' counts and shares take in part of that weight.", "The remaining notes are on the crystal's structure and ground state.", "The magnetic order is undecided, since the lowest states are too close to rank with confidence."]}, "run_times": {"this_property": ["Our DFT code, r²SCAN+U single point with density of states (22 atoms, 4×4×4 k-mesh, 648-point k-mesh for the density of states, spin-polarised): 2.5 min on 16 vCPUs (Intel Xeon)."]}}